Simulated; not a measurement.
{"formula": "AgBSe2", "space_group": "I-42d", "property": "lattice thermal conductivity", "of": {"temperature_K": 300}, "method": {"name": "the phonons' Boltzmann equation by relaxation times, with three-phonon and isotope scattering, and wave-like tunnelling between branches, on forces from r²SCAN", "program": "The DFT code and phono3py 4.13, with our own scripts for the force constants", "known_error": "In our tests near 300 K, some in PBEsol, crystals that were too anharmonic for this method or had imaginary modes came out at 0.3 to 4 times the measured value."}, "notes": ["The crystal is taken as perfectly ordered, and any mixing of its elements on one kind of site, as in a solid solution, would usually lower the conductivity, and greatly if their masses differ widely.", "Wavevectors q are in the reciprocal axes of the conventional cell.", "The remaining notes are on the crystal's structure and ground state.", "r²SCAN puts Cu's and Ag's filled d levels too high, so such a compound's gap is typically 0.6 to 1.1 eV too narrow, and can close."], "caution": "Some of these results are doubtful; see the notes after them.", "values": {"conductivity_W_per_m_K": null}, "structure": {"cell": {"a": 5.79, "c": 9.119}, "sites": [["Ag", "4a", 0, 0, 0], ["B", "4b", 0, 0, 0.5], ["Se", "8d", 0.3302, 0.25, 0.125]], "relaxed_in": "r²SCAN", "starting_structure": "a calculated one from the Alexandria database"}, "ground_state": {"method": "r²SCAN", "program": "dft", "energy_above_hull_meV_per_atom": 54, "magnetic_order": "none"}, "notes_on_the_results": {"notes": ["The conductivity isn't settled, since the fitted force constants give imaginary phonons, among them a long sound wave of 3i cm⁻¹ at q = (0, 0, 1/7) (in the Brillouin zone of I-42d), moving the atoms mostly perpendicular to c, with 52% of its kinetic energy on Se and 45% on Ag, which may be the fit's error or a real instability.", "With the imaginary modes simply left out, phono3py gives 1.4 W/(m K) at 300 K, as a mean over directions, with principal values from 1.1 to 1.5. That is by relaxation times and tunnelling, and without four-phonon scattering. It may be far off, and counts as no value. In our test in DFT, five real crystals with modes of up to 110i cm⁻¹ came out at 0.3 to 1.9 times their measured conductivities.", "A separate calculation of its harmonic spectrum, by frozen waves, found no imaginary mode at its own wavevectors."]}, "run_times": {"this_property": ["Drawing of randomly displaced supercells: 1 s on 4 vCPUs (AMD EPYC).", "r²SCAN single point, 60 runs: from 8 s (40 atoms, 9 k-points) to 19 s (40 atoms, 16 k-points) on 16 vCPUs (AMD EPYC), summing to 12 min.", "r²SCAN single point, 84 runs: from 13 s (24 atoms, 12 k-points) to 33 s (40 atoms, 2×2×2 k-mesh) on 4 vCPUs (AMD EPYC), summing to 32 min.", "r²SCAN DFPT permittivity and Born charges with their ground state (8 atoms, 5×5×5 k-mesh, further k-points of its own for the field's response): 13 s on 16 vCPUs (AMD EPYC).", "phono3py, harmonic phonons, after a fit of force constants to given forces (8 atoms, 1,134 q-points): 22 s on 16 vCPUs (Intel Xeon).", "phono3py, phonon Boltzmann transport by relaxation times with three-phonon scattering, after a fit of force constants to given forces (8 atoms, 1,134 q-points): 65 s on 16 vCPUs (Intel Xeon).", "Together these used 5.9 vCPU-hours."]}}